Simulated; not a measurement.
{"formula": "La7Rh2Ge2", "space_group": "Imm2", "property": "electric field gradients and quadrupole couplings", "method": {"name": "r²SCAN", "program": "dft", "known_error": "In our tests on 74 crystals, none a known magnet or with a U, 83 quadrupole couplings lay typically 10% from the measured ones, but small ones can be far off, and in four salts with nearly degenerate d orbitals Fe's Mössbauer splittings were mostly 1.6 to 3 times too large."}, "notes": ["The gradients are for atoms at rest. Vzz is the tensor's principal value of largest size. A coupling is the size of eQVzz/h, for the isotope's tabulated quadrupole moment Q (Stone, IAEA, INDC(NDS)-0833, 2021). A site's number counts its element's sites in the structure's order.", "The gradients are those of the magnetic state, whose order, uneven filling of the orbitals or slight distortion can give a site a gradient or an asymmetry that the structure's symmetry forbids. Where it makes a site's atoms differ, the largest is given. An NQR line leaves out the hyperfine field of that order, which would split it."], "caution": "Some of these results are doubtful; see the notes after them.", "structure": {"cell": {"a": 4.437, "b": 14.533, "c": 9.855}, "sites": [["La", "2a", 0, 0, 0], ["La", "4d", 0, 0.1087, 0.4113], ["La", "4d", 0, 0.3199, 0.6496], ["La", "4d", 0, 0.3708, 0.2309], ["Rh", "2a", 0, 0, 0.6733], ["Rh", "2b", 0, 0.5, 0.7078], ["Ge", "4d", 0, 0.2295, 0.9428]], "relaxed_in": "r²SCAN", "starting_structure": "a calculated one from the Alexandria database"}, "values": {"sites": {"La1": {"Vzz_1e21_V_per_m2": 7.28, "asymmetry": 0.68, "Vzz_axis": "along a", "isotope": "139La", "quadrupole_coupling_size_MHz": 36.3, "highest_NQR_line_MHz": 7.38}, "La2": {"Vzz_1e21_V_per_m2": -9.1, "asymmetry": 0.9, "Vzz_axis": "along a", "isotope": "139La", "quadrupole_coupling_size_MHz": 45.3, "highest_NQR_line_MHz": 8.87}, "La3": {"Vzz_1e21_V_per_m2": 17.3, "asymmetry": 0.42, "Vzz_axis": "along b (towards a neighbouring Rh)", "isotope": "139La", "quadrupole_coupling_size_MHz": 86.3, "highest_NQR_line_MHz": 18.2}, "La4": {"Vzz_1e21_V_per_m2": 9.48, "asymmetry": 0.03, "Vzz_axis": "at 71° to its shortest bond (to Rh)", "isotope": "139La", "quadrupole_coupling_size_MHz": 47.2, "highest_NQR_line_MHz": 10.1}, "Rh1": {"Vzz_1e21_V_per_m2": 3.99, "asymmetry": 0.86}, "Rh2": {"Vzz_1e21_V_per_m2": 17.3, "asymmetry": 0.13}, "Ge": {"Vzz_1e21_V_per_m2": 4.35, "asymmetry": 0.67, "isotope": "73Ge", "quadrupole_coupling_size_MHz": 20.6, "highest_NQR_line_MHz": 3.3}}}, "ground_state": {"method": "r²SCAN", "program": "dft", "energy_above_hull_meV_per_atom": 83, "magnetic_order": "ferromagnetic", "kind_of_order_is_decided_in_this_method": false}, "notes_on_the_results": {"notes": ["At Rh1, Rh2 and Ge, a coarser mesh of k-points may change the gradient by up to a quarter, or by 0.04 × 10²¹ V/m² where it is small.", "Where the asymmetry is near 1, Vzz's sign and axis say little.", "The remaining notes are on the crystal's structure and ground state.", "The magnetic order is undecided, since a rougher run with opposed spins, which are slight within the atomic spheres, ended near or below parallel spins and wasn't followed up. DFT often gives a metal weak moments that the real one lacks, so this one's may not be real."]}, "run_times": {"this_property": ["r²SCAN single point with electric field gradients, 2 runs (11 atoms, spin-polarised): 3.1 min (288 k-points) and 4.0 min (675 k-points) on 16 vCPUs (Intel Xeon)."]}}